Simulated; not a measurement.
{"formula": "ZnFeCrO4", "space_group": "Imma", "property": "phonon spectrum", "method": {"name": "harmonic phonons by finite displacements in r²SCAN+U", "program": "The DFT code for the forces and phonopy 4.13 for the interpolation, with our own scripts for the force constants and sums", "known_error": "In our tests of r²SCAN on magnetic insulators, mostly with a U, the highest optical frequency at Γ, without any longitudinal shift, was typically 1% from the measured one and at worst 35% (17 crystals), and the entropy, which lacks the spins' part, up to 22% too low (4)."}, "notes": ["The force constants are from frozen waves at 5 distinct wavevectors, on a superlattice that is at least 11 Å across.", "The LO–TO splitting is from Born charges and ε∞ found by perturbation theory with PBEsol+U, on the crystal as relaxed in PBEsol+U, with a U of 2.8 eV on Cr and 3.5 eV on Fe, so the longitudinal modes and the highest frequency are less sure than the rest.", "The sums over the modes are given whether or not the crystal survives to each temperature, and leave out anharmonicity, thermal expansion and the spins' part.", "The forces are those of its calculated ferrimagnetic order at 0 K.", "An instability between the calculated wavevectors could be missed, as could a weak one to a uniform strain.", "The Debye temperature is that of a Debye spectrum with the same mean frequency, and can lie far from the usual one, which rests on the sound waves.", "The dispersion's lines are in the reciprocal axes of the conventional cell, and run from Γ up to the wave that doubles the primitive cell. A point with * is interpolated, which is least sure for the lowest branches, and can make a real mode imaginary. At ζ = 0 the longitudinal modes have their shift for that direction.", "Wavevectors q are in the reciprocal axes of the conventional cell.", "The remaining notes are on the crystal's structure and ground state.", "In our tests on oxides, the gap in r²SCAN with a U missed measured ones by 0.5 eV on average, and was about as often too wide as too narrow.", "r²SCAN+U can choose the wrong magnetic order, or give one to a crystal that really has none."], "values": {"has_imaginary_modes": false, "highest_frequency_cm-1": 676, "optical_frequencies_at_gamma_cm-1": [145, 151, 155, 173, 177, 178, 181, 182, 182, 248, 262, 307, 335, 351, 353, 363, 377, 397, 398, 414, 419, 423, 432, 434, 448, 462, 477, 478, 478, 486, 489, 559, 564, 566, 578, 587, 592, 644, 674], "frequencies_at_zone_boundary_cm-1": {"q = (1/2, 0, 1/2)": [96, 100, 119, 123, 152, 169, 176, 177, 184, 222, 242, 245, 250, 264, 269, 310, 321, 365, 392, 401, 404, 409, 410, 414, 428, 443, 445, 449, 462, 464, 504, 504, 505, 532, 555, 560, 562, 569, 608, 617, 651, 676], "q = (0, 1/2, 1/2)": [97, 99, 130, 134, 142, 154, 158, 177, 189, 195, 228, 260, 264, 268, 295, 301, 313, 352, 364, 368, 396, 410, 411, 414, 432, 439, 444, 449, 461, 467, 517, 518, 526, 542, 549, 551, 561, 573, 613, 627, 650, 666], "q = (0, 0, 1)": [113, 119, 124, 152, 155, 160, 174, 174, 177, 227, 242, 257, 258, 273, 273, 274, 341, 350, 370, 391, 403, 417, 422, 422, 432, 436, 449, 450, 457, 460, 519, 537, 539, 544, 545, 549, 549, 562, 617, 624, 627, 641], "q = (1/2, 1/2, 0)": [119, 119, 136, 136, 168, 168, 170, 170, 218, 218, 244, 244, 268, 268, 280, 280, 322, 322, 375, 375, 415, 415, 419, 419, 441, 441, 452, 452, 456, 456, 529, 529, 543, 543, 551, 551, 557, 557, 622, 622, 634, 634]}, "dispersion_cm-1": {"(ζ, 0, 0)": {"ζ = 0": [0, 0, 0, 148, 151, 155, 173, 177, 178, 181, 182, 182, 248, 262, 334, 335, 351, 353, 363, 397, 398, 408, 414, 419, 423, 432, 448, 462, 477, 478, 478, 486, 489, 507, 559, 564, 578, 587, 592, 644, 644, 674], "ζ = 1/2*": [89, 108, 124, 149, 157, 159, 172, 192, 199, 200, 215, 227, 236, 284, 301, 305, 311, 364, 397, 403, 404, 406, 408, 410, 436, 438, 447, 453, 459, 461, 499, 511, 517, 528, 547, 549, 571, 578, 599, 636, 637, 668], "ζ = 1": [113, 119, 124, 152, 155, 160, 174, 174, 177, 227, 242, 257, 258, 273, 273, 274, 341, 350, 370, 391, 403, 417, 422, 422, 432, 436, 449, 450, 457, 460, 519, 537, 539, 544, 545, 549, 549, 562, 617, 624, 627, 641]}, "(0, ζ, 0)": {"ζ = 0": [0, 0, 0, 145, 151, 155, 177, 178, 179, 182, 182, 186, 248, 262, 307, 335, 351, 353, 363, 377, 397, 398, 414, 419, 428, 432, 434, 462, 477, 478, 478, 486, 489, 536, 564, 566, 578, 587, 592, 638, 644, 674], "ζ = 1/2*": [87, 111, 141, 145, 150, 160, 162, 167, 171, 203, 207, 253, 268, 269, 296, 304, 316, 350, 368, 378, 379, 406, 415, 418, 435, 441, 446, 448, 456, 470, 504, 528, 528, 540, 554, 556, 565, 571, 615, 625, 643, 660], "ζ = 1": [113, 119, 124, 152, 155, 160, 174, 174, 177, 227, 242, 257, 258, 273, 273, 274, 341, 350, 370, 391, 403, 417, 422, 422, 432, 436, 449, 450, 457, 460, 519, 537, 539, 544, 545, 549, 549, 562, 617, 624, 627, 641]}, "(0, 0, ζ)": {"ζ = 0": [0, 0, 0, 145, 151, 155, 173, 177, 178, 181, 182, 186, 259, 262, 307, 335, 351, 363, 371, 377, 397, 398, 419, 423, 431, 432, 434, 448, 477, 478, 478, 486, 488, 529, 559, 566, 578, 587, 592, 633, 649, 674], "ζ = 1/2*": [74, 77, 137, 138, 156, 160, 162, 165, 181, 187, 194, 215, 259, 274, 297, 318, 357, 358, 359, 397, 402, 410, 418, 419, 431, 433, 437, 454, 457, 477, 491, 491, 523, 533, 548, 559, 572, 586, 602, 627, 637, 668], "ζ = 1": [113, 119, 124, 152, 155, 160, 174, 174, 177, 227, 242, 257, 258, 273, 273, 274, 341, 350, 370, 391, 403, 417, 422, 422, 432, 436, 449, 450, 457, 460, 519, 537, 539, 544, 545, 549, 549, 562, 617, 624, 627, 641]}}, "density_of_states": {"bin_width_cm-1": 40, "percent_of_modes": [0, 1, 3, 9, 10, 5, 6, 5, 3, 6, 12, 11, 4, 11, 4, 6, 4]}, "mean_frequency_cm-1": 375, "mean_frequency_by_element_cm-1": {"Zn": 187, "Fe": 248, "Cr": 317, "O": 468}, "debye_temperature_of_the_mean_frequency_K": 719, "widest_gap_cm-1": 0, "zero_point_energy_meV_per_atom": 69.7, "vibrational_free_energy_meV_per_atom": {"50 K": 70, "100 K": 69, "200 K": 62, "298 K": 48, "600 K": -30, "1000 K": -188}, "vibrational_entropy_J_per_K_mol_atoms": {"50 K": 0.6, "100 K": 3.2, "200 K": 10.2, "298 K": 16.8, "600 K": 31.7, "1000 K": 43.8}, "isochoric_heat_capacity_J_per_K_mol_atoms": {"50 K": 1.8, "100 K": 6.2, "200 K": 14.3, "298 K": 18.7, "600 K": 23.1, "1000 K": 24.2}, "isochoric_specific_heat_at_298_K_J_per_g_K": 0.553, "mean_on_site_force_constant_N_per_m": {"Zn": 163, "Fe": 248, "Cr": 363, "O": 220}, "rms_displacement_along_one_axis_at_298_K_Å": {"Zn": 0.072, "Fe": 0.067, "Cr": 0.057, "O": 0.068}, "rms_displacement_along_one_axis_at_0_K_Å": {"Zn": 0.04, "Fe": 0.039, "Cr": 0.036, "O": 0.051}, "rms_displacement_by_axis_at_298_K_Å": {"Zn": {"a": 0.073, "b": 0.071, "c": 0.072}, "Fe": {"a": 0.062, "b": 0.071, "c": 0.067}, "Cr": {"a": 0.06, "b": 0.054, "c": 0.058}, "O": {"a": 0.069, "b": 0.068, "c": 0.068}}}, "structure": {"cell": {"a": 5.93, "b": 5.943, "c": 8.372}, "sites": [["Zn", "4e", 0, 0.25, 0.6267], ["Fe", "4c", 0.25, 0.25, 0.25], ["Cr", "4a", 0, 0, 0], ["O", "8h", 0, 0.0192, 0.2377], ["O", "8i", 0.2256, 0.25, 0.0078]], "relaxed_in": "r²SCAN+U (U = 2.5 eV on Fe and 1 eV on Cr)", "starting_structure": "a calculated one from the Materials Project"}, "ground_state": {"method": "r²SCAN+U", "program": "dft", "energy_above_hull_meV_per_atom": 0, "magnetic_order": "ferrimagnetic"}, "notes_on_the_results": {"notes": ["The optical frequencies at Γ are without the shift of the longitudinal modes, which takes none above the highest.", "The zone's boundary is listed only where a wave doubles the cell. The softest mode there has 29% of its kinetic energy on Fe, 28% on Zn, 22% on O and 21% on Cr, and moves the atoms mostly along b. Fe moves furthest.", "The spectrum has no gap wider than 6 cm⁻¹."]}, "run_times": {"this_property": ["r²SCAN+U single point (14 atoms, 6×6×6 k-mesh, spin-polarised): 37 s on 4 vCPUs (AMD EPYC).", "r²SCAN+U single point, 64 runs (spin-polarised): from 25 s (14 atoms, 6×6×6 k-mesh) to 75 s (28 atoms, 108 k-points) on 16 vCPUs (AMD EPYC), summing to 54 min.", "PBEsol+U single point, 2 runs (14 atoms, spin-polarised): 12 s (4×4×4 k-mesh) and 25 s (300 k-points) on 4 vCPUs (AMD EPYC).", "PBEsol+U relaxation (14 atoms, 4×4×4 k-mesh, spin-polarised, 5 steps): 22 s on 4 vCPUs (AMD EPYC).", "PBEsol+U single point with band energies (14 atoms, 300 k-points, bands at 92 k-points, spin-polarised): 14 s on 16 vCPUs (AMD EPYC).", "PBEsol+U single point with band energies, 2 runs (14 atoms, 300 k-points, spin-polarised): 22 s (bands at 17 k-points) and 23 s (bands at 11 k-points) on 4 vCPUs (AMD EPYC).", "PBEsol+U DFPT permittivity and Born charges with their ground state (14 atoms, 144 k-points, further k-points of its own for the field's response, spin-polarised): 25 s on 16 vCPUs (AMD EPYC).", "phonopy, phonon spectrum and thermal properties from given force constants (14 atoms): 8 s on 4 vCPUs (AMD EPYC).", "phonopy, phonon density of states from given force constants (14 atoms): 4 s on 4 vCPUs (AMD EPYC).", "phonopy, phonon dispersion from given force constants (14 atoms): 1 s on 4 vCPUs (AMD EPYC).", "Together these used 15 vCPU-hours."]}}